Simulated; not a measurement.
{"formula": "BiVO4", "space_group": "I4_1/a", "property": "point defect", "of": {"defect": "O vacancy"}, "method": {"name": "r²SCAN supercell at one k-point, searched from several starting structures in PBEsol, corrected for its size, and set against HSE06's band edges", "program": "VASP 6.6.1, with our DFT code for the band edges and the permittivity, and pydefect 0.10.1 for the correction", "known_error": "Seven anion vacancies' levels were 0.6 eV from measured ones on average; formation energies were 0.5 eV off for Schottky and Frenkel pairs, nearly all in halides, and a like calculation of neutral oxygen vacancies was 0.8 eV off."}, "notes": ["Charges from +2 to 0 were calculated, in a supercell of 60 atoms whose images lie 10.0 Å apart. There, at one mean-value k-point, away from Γ, VASP relaxed six defect structures with PBEsol, and then, with r²SCAN, the best at each charge that the defect held. A relaxation stops, often at its first step in the second functional, once it is predicted to gain under 4 meV more in the first or 8 meV in the second, and that gain is counted. One that runs out of steps may have up to 50 meV left. The size correction (after Kumagai and Oba) uses a static permittivity of 67 to 90 by axis.", "Only the nearest neighbours are listed, so longer bonds may be left out. In such a compound of Bi and V, HSE06's gap may be too wide as well as too narrow, and the levels' depths err with it. The edges' error also passes into the formation energies of charged states, and of those with a shallow or localised carrier.", "The remaining notes are on the crystal's structure and ground state.", "With spin–orbit coupling a gap in r²SCAN is usually too narrow, so it needn't be nearer the real one than the gap without."], "caution": "Some of these results are doubtful; see the notes after them.", "structure": {"origin_choice": 2, "cell": {"a": 5.121, "c": 11.621}, "sites": [["Bi", "4a", 0, 0.25, 0.125], ["V", "4b", 0, 0.25, 0.625], ["O", "16f", 0.1391, 0.0011, 0.7037]], "relaxed_in": "r²SCAN", "starting_structure": "a measured one from the Crystallography Open Database"}, "values": {"host_band_gap_eV": 3.29, "stable_charges": [2, 1, 0], "further_charges_may_be_stable": true, "transition_levels": [{"charges": "+2/+1", "above_valence_band_eV": 2.49, "below_conduction_band_eV": 0.8}, {"charges": "+1/0", "above_valence_band_eV": null, "below_conduction_band_eV": null}], "formation_energy_with_fermi_level_at_valence_band_top_eV": {"+2": -3.76, "+1": -1.27, "0": null}, "formation_energy_with_fermi_level_in_mid_gap_eV": -0.47, "growth_for_these_energies": {"favours_the_defect": "most", "chemical_potentials_from_elements_at_0_K_eV": {"O": -2.37}, "in_equilibrium_with": ["elemental Bi", "solid V₅O₉"]}, "opposite_growth": {"chemical_potentials_from_elements_at_0_K_eV": {"O": -1.1}, "in_equilibrium_with": ["O₂ gas at 1000 K and 1 bar"], "adds_to_formation_energy_eV": 1.27}, "unpaired_electrons": {"+2": 0, "+1": 1}, "capture_of_a_carrier": {"charge_before": 1, "captures": "hole", "zero_phonon_line_eV": 2.49, "relaxation_energy_eV": 0.9, "mean_phonon_energy_meV": 74, "huang_rhys_factor": 12.2, "classical_barrier_to_nonradiative_capture_eV": 0.7, "emission_peak_if_radiative_eV": 1.59, "emission_width_at_300_K_eV": 0.65}}, "ground_state": {"method": "r²SCAN", "program": "our DFT code", "energy_above_hull_meV_per_atom": 0, "magnetic_order": "none"}, "notes_on_the_results": {"notes": ["Aligned by the mean electrostatic potential, HSE06's valence-band top lies 0.46 eV below r²SCAN's, and its conduction-band bottom 0.42 eV above r²SCAN's, whose gap is 2.41 eV with the supercell's settings. These values leave out spin–orbit coupling, which narrows the ground state's gap by 0.14 eV. Unless it is said below, a deep level stays put while those edges move, so its depth changes by that edge's shift.", "The level (+1/0) isn't given: a further electron may well be held like the one before it, but this method can't show how deeply. It isn't known whether the defect can turn negative.", "At a charge of +2, one O atom nearby moves 2.6 Å, into the empty site (so that the vacancy is then on that atom's site), and then has 1 V at 1.70 Å. At a charge of +1, with one unpaired electron and 78% of the atoms' spin on one V, one O atom nearby moves 2.7 Å, into the empty site (so that the vacancy is then on that atom's site), and then has 1 V at 1.71 Å.", "At a charge of 0 it or the atoms near it can rearrange, but the best such structure that was found misses being stable by 0.29 eV where it comes nearest: its nearest V (at first 1.72 Å away) moves about 0.05 Å inwards.", "At a charge of +1 the defect can capture a hole from the valence-band top, which frees 2.49 eV. The atoms then move, by 2.7 amu^½ Å in mass-weighted distance, and give 0.90 eV to phonons, so the emission peaks at 1.59 eV. Of that relaxation, 0.23 eV is the correction for the cell's size, mostly for the ions' polarisation beyond it. The motion and its forces are only those within the cell. By the forces that set off that motion, the phonons' mean energy is 74 meV, and so the Huang–Rhys factor is 12. That makes the band 0.61 eV wide at half its height in the cold, and 0.65 eV at 300 K. The two states' parabolas cross 0.70 eV up, which is the classical barrier to capture without light. Any error in HSE06's gap passes into these energies. Stiff modes rule the phonons' mean energy, so the Huang–Rhys factor is a lower bound. In our tests in GaN, this method's emission peaks were 0.15 to 0.9 eV too low.", "These further numbers aren't settled. By r²SCAN's own states, at +2, +1 and 0, (+1/0) lies 0.29 eV inside the conduction band.", "These numbers aren't settled, and are only for information. With the Fermi level at the valence-band top, the formation energy came out at 2.02 eV or less at a charge of 0. A bound isn't a run's energy, but that of the next charge with a weakly bound carrier added.", "O₂ is taken as no richer than at 1000 K and 1 bar, and all else is at 0 K. With the Fermi level less than 1.88 eV above the valence-band top its energy is below zero, so it would form until it had pushed the Fermi level back.", "The remaining notes are on the crystal's structure and ground state.", "The crystal's relaxation began in space group C2/c with 12 atoms in the primitive cell, and ended within 0.03 Å of the higher symmetry of space group I4_1/a.", "Without spin–orbit coupling, a wide gap in r²SCAN of an oxide of Bi is typically within about 10% of the measured edge of absorption."]}, "run_times": {"this_property": ["Our DFT code, r²SCAN single point (12 atoms, 75 k-points): 6 s on 4 vCPUs (AMD EPYC).", "Our DFT code, HSE06 single point with band energies (12 atoms, 75 k-points, bands at 5 k-points): 73 s on 16 vCPUs (AMD EPYC).", "Our DFT code, r²SCAN single point with band energies (12 atoms, 128 k-points, bands at 4 k-points): 7 s on 4 vCPUs (AMD EPYC).", "Our DFT code, r²SCAN DFPT Γ-point phonons, permittivity and Born charges with their ground state (12 atoms, 128 k-points, further k-points of its own for the field's response): 29 s on 16 vCPUs (AMD EPYC).", "Our DFT code, r²SCAN DFPT Γ-point phonons with their ground state (12 atoms, 432 k-points): 52 s on 16 vCPUs (Intel Xeon).", "pydefect, finite-size charge corrections, 11 runs: 2 to 3 s each on 4 vCPUs, summing to 24 s.", "Its runs, timed or not, include those on the perfect crystal, and any on an element, but not those behind its hull of competing phases."]}}